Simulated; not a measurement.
{"formula": "Ni2CuZn5", "space_group": "I4/mmm", "property": "electric field gradients and quadrupole couplings", "method": {"name": "r²SCAN", "program": "our DFT code", "known_error": "In our tests on 74 crystals, 83 quadrupole couplings of various elements lay typically 10% from the measured ones, and within 25% four times in five, though small ones can be far off."}, "notes": ["The gradients are for atoms at rest. Vzz is the tensor's principal value of largest size. A coupling is the size of eQVzz/h, for the isotope's tabulated quadrupole moment Q (Stone, IAEA, INDC(NDS)-0833, 2021). A site's number counts its element's sites in the structure's order.", "The gradient at Ni is less sure than the known error says. In our repeats of gradients over 0.3 × 10²¹ V/m² that passed our other checks, our DFT code's and VASP's sizes differed by over a quarter at 17 of 48 sites of Ni and 12 of 44 of Ir, against 4% of all others."], "caution": "Some of these results are doubtful; see the notes after them.", "values": {"sites": {"Ni": {"Vzz_1e21_V_per_m2": -1.2, "asymmetry": 0.06, "isotope": "61Ni", "quadrupole_coupling_size_MHz": 4.69, "highest_NQR_line_MHz": 2.34}, "Cu": {"Vzz_1e21_V_per_m2": 3.11, "asymmetry": 0.0, "Vzz_axis": "along c", "isotope": "63Cu", "quadrupole_coupling_size_MHz": 16.6, "highest_NQR_line_MHz": 8.28}, "Zn1": {"Vzz_1e21_V_per_m2": 2.93, "asymmetry": 0.0, "isotope": "67Zn", "quadrupole_coupling_size_MHz": 8.63, "highest_NQR_line_MHz": 2.59}, "Zn2": {"Vzz_1e21_V_per_m2": 2.44, "asymmetry": 0.03, "isotope": "67Zn", "quadrupole_coupling_size_MHz": 7.21, "highest_NQR_line_MHz": 2.16}}}, "structure": {"cell": {"a": 5.292, "c": 7.02}, "sites": [["Ni", "4c", 0, 0.5, 0], ["Cu", "2a", 0, 0, 0], ["Zn", "2b", 0, 0, 0.5], ["Zn", "8f", 0.25, 0.25, 0.25]], "relaxed_in": "r²SCAN", "starting_structure": "a calculated one from the Alexandria database"}, "ground_state": {"method": "r²SCAN", "program": "our DFT code", "energy_above_hull_meV_per_atom": 35, "magnetic_order": "none"}, "notes_on_the_results": {"notes": ["By Löwdin's projections, Cu's d orbitals hold 9.81 electrons, and dxy + dx²−y² − (dxz + dyz)/2 − dz² is 0.00, with z along the axis of Vzz. These counts move charge from anions to cations, so they compare only between sites with like neighbours, and to about 0.03 electron. A positive imbalance makes Vzz more positive, but uneven p orbitals, which aren't counted, often outweigh it.", "At Ni, Zn1 and Zn2, a coarser mesh of k-points may change the gradient by up to a quarter, or by 0.04 × 10²¹ V/m² where it is small."]}, "run_times": {"this_property": ["Our DFT code, r²SCAN single point with electric field gradients (8 atoms, 16×16×16 k-mesh): 15 s on 16 vCPUs (AMD EPYC).", "Our DFT code, r²SCAN single point with electric field gradients (8 atoms, 2,000 k-points): 25 s on 4 vCPUs (AMD EPYC).", "Our DFT code, r²SCAN single point (8 atoms, 10×10×10 k-mesh): 23 s on 4 vCPUs (AMD EPYC).", "Together these used 7.2 vCPU-minutes."]}}